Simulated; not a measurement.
{"formula": "CaAuIn", "space_group": "P6_3/mmc", "property": "electric field gradients and quadrupole couplings", "method": {"name": "r²SCAN", "program": "dft", "known_error": "These runs use's own PAW data, which differ from the ground state's."}, "notes": ["The gradients are for atoms at rest. Vzz is the tensor's principal value of largest size. A coupling is the size of eQVzz/h, for the isotope's tabulated quadrupole moment Q (Stone, IAEA, INDC(NDS)-0833, 2021).", "Spin–orbit coupling is left out, which can move the gradients at and beside Au and In. In our tests it moved some heavy elements' by next to nothing, and Bi's in Bi₂Se₃ by over half."], "caution": "Some of these results are doubtful; see the notes after them.", "values": {"sites": {"Ca": {"Vzz_1e21_V_per_m2": 0.03}, "Au": {"Vzz_1e21_V_per_m2": 33.0, "asymmetry": 0.0, "Vzz_axis": "along c", "isotope": "197Au", "quadrupole_coupling_size_MHz": 437, "highest_NQR_line_MHz": 218}, "In": {"Vzz_1e21_V_per_m2": 26.9, "asymmetry": 0.0, "isotope": "115In", "quadrupole_coupling_size_MHz": 502, "highest_NQR_line_MHz": 83.6}}}, "structure": {"cell": {"a": 4.819, "c": 7.066}, "sites": [["Ca", "2a", 0, 0, 0], ["Au", "2c", "1/3", "2/3", 0.25], ["In", "2d", "1/3", "2/3", 0.75]], "relaxed_in": "r²SCAN", "starting_structure": "a calculated one from the Open Quantum Materials Database"}, "ground_state": {"method": "r²SCAN", "program": "dft", "energy_above_hull_meV_per_atom": 43, "magnetic_order": "none"}, "notes_on_the_results": {"notes": ["By Löwdin's projections in the DFT code, Au's d orbitals hold 9.64 electrons, and dxy + dx²−y² − (dxz + dyz)/2 − dz² is −0.05, with z along the axis of Vzz. These counts move charge from anions to cations, so they compare only between sites with like neighbours, and to about 0.03 electron. A positive imbalance makes Vzz more positive, but uneven p orbitals, which aren't counted, often outweigh it.", "The gradient at Au is less sure than the known error says. Those of linear gold(I) were 11 to 38% too small, and those of square-planar gold(III) up to 1.9 mm/s off, most of all where the measured one is near zero.", "At Ca and In, a coarser mesh of k-points may change the gradient by up to a quarter, or by 0.04 × 10²¹ V/m² where it is small.", "At Ca the asymmetry comes out as 0.00, and 43Ca's coupling and highest NQR line as 0.03 and 0.006 MHz. Only Vzz is given as a value, and it shows only that the gradient is near zero, since in a metal so small a one may be mostly the k-mesh's noise.", "The remaining notes are on the crystal's structure and ground state.", "The crystal lies 43 meV per atom above another structure of this formula, a measured one (COD 1510059) in space group Pnma."]}, "run_times": {"this_property": ["r²SCAN single point with electric field gradients (6 atoms, 3,468 k-points): 76 s on 4 vCPUs (Intel Xeon).", "r²SCAN single point with electric field gradients on a coarser k-mesh as a check (6 atoms, 1,521 k-points): 35 s on 4 vCPUs (Intel Xeon).", "r²SCAN single point (6 atoms, 700 k-points): 14 s on 4 vCPUs (Intel Xeon).", "Together these used 8.3 vCPU-minutes."]}}